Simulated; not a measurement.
{"formula": "Cd3ZnTe4", "space_group": "I-42m", "property": "point defect", "of": {"defect": "Fe on Zn's site"}, "method": {"name": "HSE06 supercell at one k-point, with the atoms held where r²SCAN+rVV10 left them after a search in PBEsol, and corrected for its size", "program": "VASP 6.6.1, with our DFT code for the band gap and the permittivities, and pydefect 0.10.1 for the correction", "known_error": "Twelve levels of V to Ni in five semiconductors, none an oxide or halide, lay 0.2 eV too near the valence band on average and up to 0.75."}, "notes": ["Charges from +4 to −2 were calculated, in a supercell of 48 atoms whose images lie 12.0 Å apart. There, at one mean-value k-point, away from Γ, VASP relaxed 31 defect structures with PBEsol, and then, with r²SCAN+rVV10, the best at each charge that the defect held. A relaxation stops, often at its first step in the second functional, once it is predicted to gain under 4 meV more in the first or 8 meV in the second, and that gain is counted. One that runs out of steps may have up to 50 meV left. The size correction (after Kumagai and Oba) uses a static permittivity of 10.4 to 10.5 by axis.", "Where Fe has a partly filled d or f shell, its levels are less sure, since its structures and spins are r²SCAN's, and a hybrid too can misplace such a shell.", "An electron that might trap itself beside it wasn't sought. Only the nearest neighbours are listed, so longer bonds may be left out.", "The remaining notes are on the crystal's structure and ground state.", "The gap in r²SCAN+rVV10 is typically 20 to 30% too narrow, by our tests.", "With spin–orbit coupling a gap in r²SCAN+rVV10 is usually too narrow, so it needn't be nearer the real one than the gap without."], "structure": {"cell": {"a": 6.409, "c": 12.79}, "sites": [["Cd", "2a", 0, 0, 0], ["Cd", "4d", 0, 0.5, 0.25], ["Zn", "2b", 0, 0, 0.5], ["Te", "8i", 0.2377, 0.2377, 0.3803]], "relaxed_in": "r²SCAN+rVV10", "starting_structure": "a calculated one from the Alexandria database"}, "values": {"host_band_gap_eV": 1.71, "stable_charges": [0], "transition_levels": []}, "ground_state": {"method": "r²SCAN+rVV10", "program": "our DFT code", "energy_above_hull_meV_per_atom": 4, "magnetic_order": "none"}, "notes_on_the_results": {"notes": ["VASP then ran HSE06 on three of the defect's structures and on the perfect cell, with the atoms held. Those are the states that were stable in r²SCAN or might become so, and the hybrid hasn't tested any other charge. The valence-band top is the perfect cell's highest level, moved by r²SCAN's step from its k-point to the true top, and the gap of 1.7 eV is HSE06's by our DFT code. These values leave out spin–orbit coupling, which narrows the ground state's gap by 0.27 eV.", "The defect is neutral at every Fermi level, with no level found in the gap. No positive state was found to be stable in the gap (though the crossing (+1/0) lies only 0.04 eV inside the valence band). No negative state was found to be stable in the gap (though the crossing (0/−1) lies only 0.26 eV inside the conduction band).", "Counting from the valence-band top, the study from r²SCAN+rVV10's energies, in the same gap, has (+1/0) at 0.45 eV; (0/−1) at 1.64 eV.", "At a charge of 0, with four unpaired electrons and 96% of the atoms' spin on one Fe, it has 4 Te at 2.64 Å, where Zn had 4 Te at 2.64 Å."]}, "run_times": {"this_property": ["Our DFT code, r²SCAN single point, 2 runs (8 atoms): 5 s (32 k-points) and 12 s (147 k-points) on 4 vCPUs (Intel Xeon).", "Our DFT code, r²SCAN single point with band energies, 3 runs (8 atoms): from 6 s (32 k-points, bands at 3 k-points) to 19 s (32 k-points, bands at 39 k-points) on 4 vCPUs, summing to 40 s.", "Our DFT code, HSE06 single point (8 atoms, 75 k-points): 46 s on 16 vCPUs (Intel Xeon).", "Our DFT code, r²SCAN DFPT Γ-point phonons, permittivity and Born charges with their ground state (8 atoms, 5×5×5 k-mesh, 7×7×7 k-mesh for the density and further k-points of its own for the field's response): 4.1 min on 4 vCPUs (Intel Xeon 6975P-C).", "pydefect, finite-size charge corrections, 36 runs: 1 to 3 s each on 4 vCPUs, summing to 85 s.", "Its runs, timed or not, include those on the perfect crystal, and the semilocal search for the defect's structures."]}}